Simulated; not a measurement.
{"series": "Ti(CH3C(CH2)CH3)I3*, on the clean faces of conductors", "what_changes": "the face", "about": "These values are gathered from the members' own records, and the series may have further members that aren't given here. A pair of members is compared in the methods that have both. The methods disagree on it if two put it in opposite orders, each by more than any stated margin, and it's otherwise too close to tell if one is within that margin. Signs are counted likewise. A percentage is null where the mean size is within the margin. Agreement between methods doesn't show that they're right.", "quantities": [{"quantity": "the energy of Ti(solid) + 4 CH4(g) + 3 HI(g) → Ti(CH3C(CH2)CH3)I3* + 5.5 H2(g), in eV", "methods_and_checks": ["Plane-wave PAW DFT. rev-vdW-DF2 made the structures and vibrations, from starts that learned potentials proposed, and r²SCAN+rVV10, optB88-vdW and RPBE are single points on those structures. optB88-vdW is close kin to rev-vdW-DF2, so their agreement shows little, and RPBE has no dispersion, so it binds large fragments too weakly. A star marks what is adsorbed. Each fragment is alone in its cell on a clean face, where a film that grows is crowded and rough. Energies are electronic, with no zero-point energy unless they say so. Against 9 binding energies of H, O and small molecules on Ru, Rh and Ir, derived from measurements, the mean absolute error was 0.33 eV (29% of the mean size) in rev-vdW-DF2, 0.49 (43%) in r²SCAN+rVV10, 0.33 (29%) in optB88-vdW and 0.29 (25%) in RPBE. In rev-vdW-DF2, all of them were too strong. RPBE's error is mostly that of NH₃ and two alkanes, which it binds too weakly or not at all. In rev-vdW-DF2, 7 differences between them of over 0.2 eV (0.61 on average) were 25% off, and 100% had the right sign. So rev-vdW-DF2 missed our pass mark (0.2 eV and 25%, with differences under 50% off and 85% right in sign). Trends between faces are barely tested. No measured case had a halogen, a precursor or a large ligand, or was on Mo or a compound. In all 26 whole reactions that were checked against tabulated enthalpies (of metal halides, carbonyls and RuO₄), all four methods put the way from the gaseous precursor to the film too far uphill, by a mean 1.6 to 1.9 eV a molecule (47% to 57% of the mean size). Their spread doesn't show this error, and how it's shared among the steps is unknown."], "members": [{"member": "Al₃Ti(110)", "note": "It has a moment in r²SCAN+rVV10 that differs from rev-vdW-DF2's by over 2 μB, so that energy may include the slab's own magnetism. In DFT 2 of its 5 starts didn't stay whole, and the lowest of those became Ti(CH3C(CH2)CH3)I2* + I*, so this minimum may be a high and short-lived one, whose energy is no guide to how strongly the face binds it.", "rev-vdW-DF2": -2.51, "r²SCAN+rVV10": -2.54, "optB88-vdW": -2.77, "RPBE": 0.04}, {"member": "γ-TiAl(110)", "note": "In DFT 3 of its 5 starts didn't stay whole, and the lowest of those became Ti(CH3C(CH2)CH3)I2* + I*, so this minimum may be a high and short-lived one, whose energy is no guide to how strongly the face binds it.", "rev-vdW-DF2": -2.44, "r²SCAN+rVV10": -2.39, "optB88-vdW": -2.7, "RPBE": 0.04}], "agreement": {"margin": 0.05, "all methods but RPBE": {"on_each_member's_sign": {"agree": 2, "disagree": 0}, "on_each_pair's_order": {"agree": 1, "disagree": 0}}, "all methods": {"on_each_member's_sign": {"agree": 0, "disagree": 0, "too_close_to_tell": 2}, "on_each_pair's_order": {"agree": 0, "disagree": 0, "too_close_to_tell": 1}}, "r²SCAN+rVV10 against rev-vdW-DF2": {"on_each_member's_sign": {"agree": 2, "disagree": 0}, "on_each_pair's_order": {"agree": 1, "disagree": 0}, "mean_difference": 0.01, "mean_absolute_difference_as_percent_of_the_mean_size": 1.6, "mean_absolute_difference_in_changes_between_members_as_percent_of_their_mean_size": 114.3}, "optB88-vdW against rev-vdW-DF2": {"on_each_member's_sign": {"agree": 2, "disagree": 0}, "on_each_pair's_order": {"agree": 1, "disagree": 0}, "mean_difference": -0.26, "mean_absolute_difference_as_percent_of_the_mean_size": 10.5, "mean_absolute_difference_in_changes_between_members_as_percent_of_their_mean_size": 0.0}, "RPBE against rev-vdW-DF2": {"on_each_member's_sign": {"agree": 0, "disagree": 0, "too_close_to_tell": 2}, "on_each_pair's_order": {"agree": 0, "disagree": 0, "too_close_to_tell": 1}, "mean_difference": 2.51, "mean_absolute_difference_as_percent_of_the_mean_size": 101.6, "mean_absolute_difference_in_changes_between_members_as_percent_of_their_mean_size": 100.0}}}]}